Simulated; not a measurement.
{"capacitor": "A film of wurtzite Al₀.₈₆B₀.₁₄N (0001), 8 cation planes thick, at the polar bulk's lattice, between Al(111) electrodes", "model": "It's a periodic stack at 0 K, which starts as one domain with abrupt, coherent interfaces, though the search may move their outermost anions. One slab of the electrode joins the film's top to the next image's bottom, which shorts the capacitor. The cell's area is 55.8 Å², each plane has 7 of the film's cations, and the electrodes are strained onto it. The alloy is one ordered arrangement, with the same composition in every layer, and its rarer cations in zigzag chains of neighbours across the film, so its gap can differ from a random alloy's. Unless a change is named, the film starts stoichiometric, in whole bilayers. Polarisation is counted from the flat, layered form's, so it points to the metal-polar face.", "method": "Plane-wave PAW DFT in VASP 6.6.1 at 520 eV, with 4 irreducible k-points, Gaussian smearing of 0.15 eV and no spin. For each face the learned potential PET-MAD proposed structures, from a basin-hopping search of the registry and the outermost atoms' places, at one orientation of the electrode. Where it found several low ones, they were ranked by three DFT steps each, in a film of 6 cation planes whose middle was held as in the bulk. The whole stack's atoms and its third cell vector were then relaxed in r²SCAN+rVV10, with PET-MAD proposing the steps. Every other method is a single point on that structure. A barrier is the distance from the Fermi level to the film's band edge, extrapolated to its outermost cations along the straight line of the electrostatic potential at its middle's atoms, whose slope is the field. In a polar (001) fluorite that line is fitted with a tail from each face, which falls to 31% a plane, so its field is the one that the middle would have without the faces' distortions. r²SCAN+rVV10's edges are those of a crystal that repeats the film's middle, on a Γ-centred mesh and without spin–orbit coupling. Each other method's edges are those, moved by its difference from r²SCAN+rVV10 in the bulk. r²SCAN+rVV10, PBEsol, LDA and RPBE, whose gaps are too small, are each self-consistent in the whole stack, as is TASK, whose gap is wider. The values with HSE06's edges keep r²SCAN+rVV10's potential and Fermi level in the stack. The polarisation is the Berry phase of the crystal that repeats the middle, and the displacement field adds the electrons' response to the film's field, by PBEsol's optical permittivity. A layer's offset is null where it lacks a fifth or more of the bulk's anions. A contact is a pair within 1.2 times the sum of its covalent radii, and isn't a bond where anions lie between two metals.", "known_errors": "These ideal interfaces miss our marks against measured ones, which are rough, oxidised and full of defects. Our 52 barriers with HSE06's edges are a mean of 0.6 eV (28%) off, counting three that we couldn't calculate as wholly wrong, and their changes between electrodes 0.47 eV (94%), with 71% of signs right. In GaN the Fermi level always came out too near the valence band, by up to 1.2 eV. In our own tests, HSE06 in the whole stack differed from its edges alone by a mean of 0.15 eV, and by up to 0.7 (25%). An electrode twice as thick moved two stacks' barriers by up to 0.07 eV (3%), and Quantum ESPRESSO matched VASP's PBEsol barriers to a mean of 0.01 eV (under 1%). The barriers' changes on switching also miss our mark. Eight are a mean of 0.7 eV (130%) from measured ones, which is worse than guessing no change. SrRuO₃'s screening length on BaTiO₃ is 2.1 and 3.4 times two measured ones. An electrode twice as thick moved two stacks' changes by 0.05 eV (14 and 10%). Faces of nearly the same energy can have very different barriers, and the search can miss a lower one. Between HfO₂, Hf₀.₅Zr₀.₅O₂ and ZrO₂ on one electrode, beyond the usual shift between those films, 30% of the barriers differed by over 0.25 eV (14% of their mean), and the worst by 2.5 eV, which can reverse the change on switching. So such a difference may come from the face that was found, and not from the film or electrode.", "numerical_checks": "The relaxation took 6 DFT points, and left a largest force of 0.026 eV/Å. A single point with spin ended with no moment over 0.05 µB. A finer k-mesh moves PBEsol's barriers by up to 0.024 eV (0.5% of its gap), and the voltage across the film from 0.032 to 0.039 V (by 21%).", "doubts": ["The electrode is strained by up to 5.2%."], "the_film's_bulk": {"lattice": "stress-free", "atoms_in_its_cell": 28, "that_cell's_r²SCAN+rVV10_edges_A": [8.015, 8.035, 4.827], "angles_deg": [90.0, 90.0, 120.0], "gaps_eV": {"r²SCAN+rVV10": 5.15, "PBEsol": 4.47, "LDA": 4.57, "RPBE": 4.58, "TASK": 6.17, "HSE06": 5.92}, "the_polar_phase's_r²SCAN+rVV10_polarisation_across_the_film_uC_per_cm2": 138.1, "its_PBEsol_optical_permittivity": 4.79}, "the_electrodes": {"crystal": "fcc Al", "face": "Al(111)", "r²SCAN+rVV10_bulk_a_b_c_A": [3.984, 3.984, 3.984], "principal_strains_to_fit_the_film_percent": [-4.9, -5.2], "atomic_planes": 5, "atoms_in_its_first_plane": {"Al": 9}}, "on_switching": {"about": "The downward state is the upward one inverted. Each polarity has its own lowest interfaces, so these include any change in their bonding or registry, which a real electrode may not follow. The effective screening length is ε₀ times the barrier's change over the displacement field's, and is negative where that bonding outweighs the imperfect screening.", "either_electrode": {"electron_barrier_with_the_polarisation_pointing_away_less_towards_it_eV": {"r²SCAN+rVV10": -0.04, "PBEsol": -0.03, "LDA": -0.02, "RPBE": -0.03, "TASK": -0.07, "the_methods_agree_in_sign": "too close to tell", "PBEsol_on_a_finer_k-mesh": -0.04}, "r²SCAN+rVV10_effective_screening_length_A": -0.001}}, "polarised_upwards": {"outcome": "It stays polar, with 100% of the bulk's polarisation across its middle.", "between_the_outermost_cation_planes_A": 16.95, "barriers_at_the_bottom_and_top_eV": {"HSE06's edges on r²SCAN+rVV10's line-up": {"for_electrons": [2.8, 2.84], "for_holes": [3.11, 3.08]}, "r²SCAN+rVV10": {"for_electrons": [2.68, 2.72], "for_holes": [2.46, 2.43]}, "PBEsol": {"for_electrons": [2.25, 2.28], "for_holes": [2.21, 2.18]}, "LDA": {"for_electrons": [2.33, 2.35], "for_holes": [2.24, 2.21]}, "RPBE": {"for_electrons": [2.34, 2.37], "for_holes": [2.23, 2.2]}, "TASK": {"for_electrons": [3.39, 3.46], "for_holes": [2.78, 2.7]}, "PBEsol_on_a_finer_k-mesh": {"for_electrons": [2.23, 2.26], "for_holes": [2.24, 2.2]}}, "upward_field_in_the_film_MV_per_cm": {"r²SCAN+rVV10": 0.2, "PBEsol": 0.2, "LDA": 0.1, "RPBE": 0.2, "TASK": 0.4}, "r²SCAN+rVV10_in_the_middle": {"upward_polarisation_of_its_structure_at_no_field_uC_per_cm2": 138.4, "upward_displacement_field_uC_per_cm2": 138.5, "strain_across_the_film_percent": 0.1}, "r²SCAN+rVV10_cation_planes_from_the_bottom": {"height_A": [0.0, 2.41, 4.82, 7.24, 9.65, 12.07, 14.49, 16.95], "cations'_offset_above_their_layer's_anions_A": [0.55, 0.56, 0.56, 0.56, 0.56, 0.56, 0.56, 0.59], "that_offset_in_the_bulk_A": [0.56, 0.56, 0.56, 0.56, 0.56, 0.56, 0.56, 0.56], "states_at_the_Fermi_level_per_eV_and_cation": [0.0039, 0.00054, 5.7e-05, 1.3e-05, 6.5e-05, 0.00045, 0.0037, 0.028], "cations'_mean_Bader_charge_e": [2.36, 2.37, 2.36, 2.36, 2.36, 2.36, 2.36, 2.06]}, "r²SCAN+rVV10_interfaces": {"bottom": {"outermost_cations_to_the_electrode's_first_plane_A": 2.85, "that_plane's_buckling_A": 1.87, "outermost_non-metals'_heights_beyond_those_cations_A": {"N": [0.4, 0.44, 0.53, 0.57, 0.6, 0.62, 0.7]}, "contacts_from_the_film_to_the_electrode": [{"pair": "N–Al", "per_nm2": 12.6, "shortest_and_mean_A": [1.92, 1.95]}, {"pair": "B–Al", "per_nm2": 1.8, "shortest_and_mean_A": [2.32, 2.32]}], "Bader_charge_of_the_electrode's_nearer_half_e_per_nm2": 6.91, "outermost_non-metals'_mean_Bader_charges_e": {"N": -2.38}, "search": "PET-MAD relaxed 192 structures, and DFT tried 4. In J/m² over the chosen one they had 0.04, 0.06, 0.00, 0.08 in r²SCAN+rVV10, roughly, and -0.02, -0.01, 0.00, 0.02 on PET-MAD."}, "top": {"outermost_cations_to_the_electrode's_first_plane_A": 2.66, "that_plane's_buckling_A": 0.28, "outermost_non-metals'_heights_beyond_those_cations_A": {"N": [-0.84, -0.59, -0.58, -0.55, -0.54, -0.52, -0.49]}, "contacts_from_the_film_to_the_electrode": [{"pair": "Al–Al", "per_nm2": 9.0, "shortest_and_mean_A": [2.69, 2.73]}], "Bader_charge_of_the_electrode's_nearer_half_e_per_nm2": -2.6, "outermost_non-metals'_mean_Bader_charges_e": {"N": -2.39}, "search": "PET-MAD relaxed 192 structures, and DFT tried 2. In J/m² over the chosen one they had 0.06, 0.00 in r²SCAN+rVV10, roughly, and -0.19, 0.00 on PET-MAD."}}, "r²SCAN+rVV10_structure": {"formula": "N56B8Al93", "cell_A": [[8.015, 0.0, 0.0], [-4.021, 6.956, 0.0], [-0.585, 0.421, 32.652]], "only_these_atoms_are_printed": "those from 0.7 Å inside the outermost cations' planes to 3.7 Å outside", "atoms_x_y_z_A": "Al 3.74 4.78 -3.58; Al -1.81 4.32 -2.64; Al 0.32 6.24 -2.54; Al 1.49 3.56 -2.52; Al 3.81 2.27 -2.48; Al 1.78 0.25 -2.47; Al 3.14 6.82 -1.92; N -1.72 4.26 -0.70; N 1.23 3.38 -0.62; N 0.50 6.31 -0.60; N 4.00 2.32 -0.57; N 1.52 0.29 -0.53; N 7.05 1.12 -0.44; N 3.48 5.60 -0.40; Al -0.53 2.93 -0.12; Al 4.53 4.06 -0.08; Al -1.25 5.97 -0.01; Al 5.21 1.00 -0.01; Al 2.25 1.93 0.01; Al 1.73 5.06 0.03; B 0.11 0.04 0.19; N -1.35 6.15 16.36; N 2.21 1.75 16.36; N -0.58 3.04 16.40; B 1.70 0.34 16.41; N 5.21 0.97 16.41; N 4.51 3.96 16.42; N 1.71 4.99 16.45; Al 6.98 1.32 16.97; Al 3.48 5.43 17.00; Al 3.98 2.24 17.04; Al -1.78 4.36 17.06; Al 1.16 3.27 17.06; Al 0.48 6.31 17.07; Al 7.34 0.23 19.44; Al -0.67 4.87 19.53; Al 6.00 2.55 19.60; Al 4.68 4.90 19.61; Al 2.01 4.86 19.63; Al 0.66 2.54 19.64; Al 3.34 2.55 19.64; Al 4.64 0.22 19.65; Al 1.98 0.23 19.73"}}, "notes_on_the_results": {"doubts": ["In this stack, the bottom electrode's plane 1, counted from the film, rearranged, with atoms 0.9 Å (rms) from its crystal's sites."]}, "run_times": ["r²SCAN+rVV10 relaxation of the film's bulk crystal in VASP (28 atoms): 6,604 s on 32 vCPUs (AMD EPYC).", "r²SCAN+rVV10, PBEsol, LDA, RPBE, TASK band edges of the film's bulk crystal in VASP (28 atoms): 261 s on 32 vCPUs (Intel Xeon).", "HSE06 band edges of the film's bulk crystal in VASP (28 atoms): 4,354 s on 32 vCPUs (AMD EPYC).", "r²SCAN+rVV10 Berry phases and PBEsol optical permittivity of the film's bulk crystal in VASP (28 atoms): 1,156 s on 32 vCPUs (AMD EPYC).", "r²SCAN+rVV10 relaxation of an electrode's bulk crystal in VASP (4 atoms): 194 s on 16 vCPUs (AMD EPYC).", "search for an interface's structure with the learned potential PET-MAD, 2 runs (101 atoms): 538 to 776 s each on 32 vCPUs (AMD EPYC).", "first relaxation of a capacitor with the learned potential PET-MAD, 6 runs (129 to 157 atoms): 15 to 19 s each on 8 vCPUs (AMD EPYC, Intel Xeon).", "r²SCAN+rVV10 relaxation of a capacitor in VASP, with steps from PET-MAD, 6 runs (129 to 157 atoms): 1,026 to 2,363 s each on 32 vCPUs (AMD EPYC, Intel Xeon).", "r²SCAN+rVV10 single point of a capacitor in VASP, with Bader charges by critic2 (157 atoms): 632 s on 32 vCPUs (Intel Xeon).", "PBEsol, LDA, RPBE single points of a capacitor in VASP (157 atoms): 452 s on 32 vCPUs (AMD EPYC).", "PBEsol single point of a capacitor in VASP (157 atoms): 414 s on 32 vCPUs (Intel Xeon).", "r²SCAN+rVV10 single point of a capacitor with spin in VASP (157 atoms): 1,653 s on 32 vCPUs (AMD EPYC).", "TASK single point of a capacitor in VASP (157 atoms): 688 s on 32 vCPUs (AMD EPYC).", "r²SCAN+rVV10 band edges and Berry phase of a crystal that repeats the film's middle in VASP (28 atoms): 224 s on 32 vCPUs (AMD EPYC)."]}